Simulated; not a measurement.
{"formula": "CaWB3", "space_group": "P2_1/m", "property": "relaxed structure and formation energy", "method": {"name": "r²SCAN", "program": "our DFT code", "known_error": "On alloys and other crystals with few anions or none in our tests, it missed measured formation enthalpies by 0.05 eV per atom and volumes by 1.5% on average. Its competing phases and elements may have used one too. Put on one zero, their energies agreed within 0.13 meV per atom in nine of ten, but about one magnetic run in fifty ended in another state."}, "notes": ["A learned potential took the relaxation's first steps, and DFT finished it. No distortion of lower symmetry was looked for, except any that an order of spins or orbitals brings, so the crystal may be unstable against one.", "The values with spin–orbit coupling rest on a further run, with no atom moved. All the others leave it out. In our tests on six compounds, our DFT code and VASP differed by 0.01 eV per atom on average in the coupling's effect on the formation energy.", "The hull is built from a list of measured and predicted phases of these elements, in the same method. Most of those were relaxed by a learned potential and then loosely by DFT, which in a few left the potential's cell as it was.", "In our tests the cohesive energies of 22 transition metals missed by 0.4 eV per atom on average, and a compound carries its elements' errors in proportion.", "The states at the Fermi level are averaged over about 0.1 eV.", "A label such as B1 counts that element's sites, in the structure's order.", "The formation energy is relative to fcc Ca, bcc W and α-rhombohedral B.", "Our list of phases has no other structure of this formula, so none was compared."], "values": {"formation_energy_eV_per_atom": -0.406, "energy_above_hull_meV_per_atom": 0, "cohesive_energy_eV_per_atom": 6.13, "band_gap_eV": 0.0, "states_at_fermi_level_per_eV_per_atom": 0.24, "unenhanced_sommerfeld_coefficient_mJ_per_K2_per_mol_of_atoms": 0.56, "density_g_per_cm3": 7.44, "volume_Å3_per_atom": 11.45, "magnetic_order": "none", "formation_energy_with_spin_orbit_eV_per_atom": -0.396, "band_gap_with_spin_orbit_eV": 0.0, "states_at_fermi_level_with_spin_orbit_per_eV_per_atom": 0.24, "dimensions_of_bonding": 3, "is_polar": false, "nearest_neighbours_Å": {"B–B": 1.74, "W–B": 2.29, "Ca–B": 2.62}, "neighbours": {"Ca": "10 B (9 at 2.62 to 2.88 and 1 at 3.24 Å), 4 Ca (2 at 3.09 and 2 at 3.39 Å) and 4 W (2 at 3.16 and 2 at 3.23 Å)", "W": "9 B at 2.29 to 2.36 Å, 2 W at 3.09 Å and 4 Ca (2 at 3.16 and 2 at 3.23 Å)", "B1": "2 B at 1.74 Å (126° apart), 3 W (2 at 2.30 and 1 at 2.32 Å) and 4 Ca (1 at 2.73, 2 at 2.88 and 1 at 3.24 Å)", "B2": "3 B (1 at 1.80 and 2 at 1.82 Å), 3 W (1 at 2.29 and 2 at 2.34 Å) and 3 Ca (2 at 2.62 and 1 at 2.75 Å)", "B3": "3 B (1 at 1.80 and 2 at 1.81 Å), 3 W (1 at 2.33 and 2 at 2.36 Å) and 3 Ca (2 at 2.63 and 1 at 2.77 Å)"}, "lowest_mixture_of_other_formulas": [{"formula": "CaB4", "space_group": "P4/mbm", "share_of_atoms": 0.5, "formation_energy_eV_per_atom": -0.466, "structure_is_from": "the Materials Project"}, {"formula": "WB", "space_group": "I4_1/amd", "share_of_atoms": 0.4, "formation_energy_eV_per_atom": -0.379, "structure_is_from": "the Materials Project"}, {"formula": "Ca", "share_of_atoms": 0.1}], "energy_above_that_mixture_meV_per_atom": -22}, "structure": {"cell": {"a": 5.491, "b": 3.09, "c": 6.927, "beta": 103.09}, "sites": [["Ca", "2e", 0.1682, 0.25, 0.2053], ["W", "2e", 0.3158, 0.25, 0.716], ["B", "2e", 0.5691, 0.25, 0.0331], ["B", "2e", 0.5887, 0.25, 0.5097], ["B", "2e", 0.9171, 0.25, 0.5099]], "relaxed_in": "r²SCAN", "before_relaxation": {"source": "a guess, made by putting other elements into another crystal's structure, and relaxing or resizing it with learned potentials", "space_group": "P2_1/m", "cell": {"a": 5.501, "b": 3.102, "c": 6.848, "beta": 102.72}, "sites": [["Ca", "2e", 0.1703, 0.25, 0.2018], ["W", "2e", 0.3126, 0.25, 0.7142], ["B", "2e", 0.571, 0.25, 0.031], ["B", "2e", 0.5851, 0.25, 0.5059], ["B", "2e", 0.9185, 0.25, 0.5081]]}}, "notes_on_the_results": {"notes": ["The relaxed crystal is itself among the listed phases, one built by analogy with a form of YWB₃.", "No lower state came from starting with parallel or opposed spins.", "Its electrons could fill whole bands, but these overlap the next by at least 1.79 eV."]}, "run_times": {"relaxation_and_ground_state": ["The learned potential PET-MAD, first guess at the structure, which DFT may not use (10 atoms): 14 s on 4 vCPUs (AMD EPYC).", "Our DFT code, r²SCAN single point, 4 runs (10 atoms): from 7 s (280 k-points, light settings) to 16 s (80 k-points, spin-polarised) on 4 vCPUs (AMD EPYC), summing to 45 s.", "Our DFT code, r²SCAN single point, 8 runs: from 8 s (10 atoms, 280 k-points, spin-polarised, light settings) to 13 s (20 atoms, 150 k-points, spin-polarised, light settings) on 16 vCPUs (AMD EPYC), summing to 90 s.", "Our DFT code, r²SCAN relaxation (10 atoms, 320 k-points, 7 steps): 12 s on 16 vCPUs (AMD EPYC).", "Our DFT code, r²SCAN single point with band energies (10 atoms, 360 k-points, bands at 516 k-points): 16 s on 16 vCPUs (AMD EPYC).", "Our DFT code, r²SCAN single point with density of states (10 atoms, 180 k-points, 1,440-point k-mesh for the density of states): 6 s on 16 vCPUs (AMD EPYC).", "Our DFT code, r²SCAN+SOC single point with density of states (10 atoms, 180 k-points, 1,440-point k-mesh for the density of states): 27 s on 16 vCPUs (AMD EPYC).", "Together these used 44 vCPU-minutes."]}}